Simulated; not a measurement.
{"formula": "Bi4CoFe3O12", "space_group": "P1", "property": "Bader charges", "method": {"name": "r²SCAN+U (U = 2.3 eV on Co and 2.5 eV on Fe), with Bader's analysis of the density", "program": "our DFT code", "known_error": "In our tests on over 100 crystals, our DFT code's and VASP's mean charges of an element differed by 0.01 e in the median, and by about 0.3 e at most, in perchlorates, where our DFT code's match a calculation with all the electrons."}, "notes": ["Sites are numbered by element in the order of the structure's list, and are given only where an element's atoms differ by 0.05 e or more.", "A Bader charge is not an oxidation state: in a salt it's usually smaller, and in an alloy it also counts how the atoms share the space.", "Our own script averages the atoms' charges, and gives any maximum of the density on a bond between two like atoms of a non-metal or metalloid to those atoms.", "The values leave out spin–orbit coupling.", "The remaining notes are on the crystal's structure and ground state.", "In our tests on oxides, the gap in r²SCAN with a U missed measured ones by 0.5 eV on average, and was about as often too wide as too narrow.", "With spin–orbit coupling a gap in r²SCAN+U is usually too narrow, so it needn't be nearer the real one than the gap without.", "r²SCAN+U can choose the wrong magnetic order, or give one to a crystal that really has none."], "caution": "The crystal's structure or ground state is in some doubt; see the notes after the results.", "values": {"mean_charges_e": {"Bi": 1.94, "Co": 1.65, "Fe": 1.86, "O": -1.25}, "charges_of_unlike_sites_e": {"O1": -1.26, "O2": -1.26, "O3": -1.26, "O4": -1.16, "O5": -1.26, "O6": -1.27, "O7": -1.26, "O8": -1.24, "O9": -1.25, "O10": -1.25, "O11": -1.24, "O12": -1.27}, "mean_basin_volumes_Å3": {"Bi": 19.1, "Co": 8.9, "Fe": 8.5, "O": 13.2}}, "structure": {"cell": {"a": 5.992, "b": 5.309, "c": 9.816, "alpha": 75.17, "beta": 86.23, "gamma": 63.46}, "sites": [["Bi", "1a", 0, 0, 0], ["Bi", "1a", 0.2527, 0.2583, 0.2528], ["Bi", "1a", 0.523, 0.4577, 0.5037], ["Bi", "1a", 0.7637, 0.7062, 0.7566], ["Co", "1a", 0.6628, 0.6189, 0.0914], ["Fe", "1a", 0.173, 0.1101, 0.5898], ["Fe", "1a", 0.4185, 0.3517, 0.8379], ["Fe", "1a", 0.9223, 0.8813, 0.3381], ["O", "1a", 0.1457, 0.469, 0.431], ["O", "1a", 0.1499, 0.9776, 0.4249], ["O", "1a", 0.1139, 0.4327, -0.0834], ["O", "1a", 0.3763, 0.7163, 0.1721], ["O", "1a", 0.406, 0.2023, 0.6751], ["O", "1a", 0.3896, 0.701, 0.6855], ["O", "1a", 0.6206, 1.0342, 0.4208], ["O", "1a", 0.6481, 0.4431, 0.9323], ["O", "1a", 0.652, 0.9401, 0.9292], ["O", "1a", 0.8979, 0.7117, 0.1812], ["O", "1a", 0.9067, 0.2086, 0.175], ["O", "1a", 0.8663, 0.2407, 0.6706]], "relaxed_in": "r²SCAN+U (U = 2.3 eV on Co and 2.5 eV on Fe)", "starting_structure": "a calculated one from the Materials Project"}, "ground_state": {"method": "r²SCAN+U", "program": "our DFT code", "energy_above_hull_meV_per_atom": 18, "magnetic_order": "antiferromagnetic", "kind_of_order_is_decided_in_this_method": false}, "notes_on_the_results": {"notes": ["The remaining notes are on the crystal's structure and ground state.", "The crystal's relaxation moved far from the starting structure.", "The ground state's band edges weren't searched for again with spin–orbit coupling, so its gap with that may be too wide."]}, "run_times": {"this_property": ["Our DFT code, r²SCAN+U single point with Bader charges (40 atoms, 84 k-points, spin-polarised): 5.5 min on 16 vCPUs (Intel Xeon)."]}}